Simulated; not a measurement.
{"formula": "FeGeSbO6", "space_group": "P-31c", "property": "electronic permittivity and Born charges", "method": {"name": "HSE06 perturbation theory, with the ions held, on the structure from r²SCAN+U (U = 2.5 eV on Fe), in its magnetic order", "program": "dft", "known_error": "In our tests of HSE06 on 15 magnetic insulators, beside four in which it gave no value or didn't finish, the electronic permittivity was typically 6% from the measured one, and no crystal's mean error was much over 10%, except in two compounds of Eu, whose values were 20 and 51% too high."}, "notes": ["The indices and the reflectance, at normal incidence, hold well below the gap and above the vibrations, and the polarisability is by Clausius and Mossotti's relation. A single permittivity is a mean over directions, and the single index and the reflectance follow from the mean electronic permittivity. The principal indices are listed lowest first, and the birefringence is their spread.", "Tensors have x along a and y in the plane of a and b, and a Born tensor is that of the atom at its site's listed position, with a row for each direction of the field.", "The structure's stability wasn't tested in HSE06.", "The values leave out spin–orbit coupling.", "The remaining notes are on the crystal's structure and ground state.", "In our tests on oxides, the gap in r²SCAN with a U missed measured ones by 0.5 eV on average, and was about as often too wide as too narrow.", "r²SCAN+U can choose the wrong magnetic order, or give one to a crystal that really has none."], "caution": "The crystal's structure or ground state is in some doubt; see the notes after the results.", "values": {"electronic_permittivity": 4.5, "refractive_index": 2.12, "principal_refractive_indices": [2.082, 2.14, 2.14], "birefringence": 0.057, "reflectance_below_the_gap": 0.129, "electronic_polarisability_Å3_per_formula_unit": 12.1, "electronic_permittivity_tensor": [[4.58, 0, 0], [0, 4.58, 0], [0, 0, 4.34]], "born_charges_e": [{"site": "Fe", "mean": 4.25, "tensor": [[4.1, -0.17, 0], [0.17, 4.1, 0], [0, 0, 4.53]]}, {"site": "Ge", "mean": 4.25, "tensor": [[4.57, 0, 0], [0, 4.57, 0], [0, 0, 3.62]]}, {"site": "Sb", "mean": 4.93, "tensor": [[5.22, 0, 0], [0, 5.22, 0], [0, 0, 4.36]]}, {"site": "O", "mean": -2.24, "tensor": [[-2.28, 0.05, 0.4], [0.09, -2.35, -0.77], [0.5, -0.84, -2.08]]}]}, "structure": {"cell": {"a": 4.989, "c": 8.764}, "sites": [["Fe", "2b", 0, 0, 0], ["Ge", "2c", "1/3", "2/3", 0.25], ["Sb", "2d", "2/3", "1/3", 0.25], ["O", "12i", 0.013, 0.3519, 0.1309]], "relaxed_in": "r²SCAN+U (U = 2.5 eV on Fe)", "starting_structure": "a calculated one from the Alexandria database"}, "ground_state": {"method": "r²SCAN+U", "program": "dft", "energy_above_hull_meV_per_atom": 72, "magnetic_order": "antiferromagnetic"}, "notes_on_the_results": {"notes": ["The remaining notes are on the crystal's structure and ground state.", "Another structure of this formula, one built by analogy with a form of CrGeSbO₆, in space group P4_2nm, lies 63 meV per atom below the crystal."]}, "run_times": {"this_property": ["HSE06 single point (18 atoms, 32 k-points, spin-polarised): 34 s on 16 vCPUs (Intel Xeon).", "HSE06 DFPT permittivity and Born charges with their ground state (18 atoms, 32 k-points, further k-points of its own for the field's response, spin-polarised): 4.8 min on 32 vCPUs (Intel Xeon).", "Together these used 2.7 vCPU-hours."]}}